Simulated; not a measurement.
{"formula": "Na5Al3F14", "space_group": "P4/mnc", "property": "relaxed structure and ground state", "method": {"name": "rev-vdW-DF2", "program": "VASP 6.6.1", "in_general": "The crystal is relaxed with density functional theory in VASP, a plane-wave PAW code, using rev-vdW-DF2, a nonlocal van der Waals functional, with spin. DFT starts from a learned potential's guess (PET-MAD or PET-OMat) where that lies near the starting structure, and from the starting structure too where the guess goes far. A few collinear magnetic orders are tried wherever a moment survives, and the relaxation keeps the starting symmetry unless such an order lowers it. All this is at 0 K, for perfectly ordered crystals, without zero-point energy, spin–orbit coupling or a Hubbard U. VASP gives the energies, forces and stresses, and our own optimiser moves the atoms and the cell, with the stress corrected for the finite cutoff."}, "structure": {"cell": {"a": 7.031, "c": 10.468}, "sites": [["Na", "2a", 0, 0, 0], ["Na", "8g", 0.2212, 0.7212, 0.25], ["Al", "2b", 0, 0, 0.5], ["Al", "4c", 0, 0.5, 0], ["F", "4e", 0, 0, 0.3272], ["F", "8h", 0.2522, 0.5719, 0], ["F", "16i", 0.0396, 0.3195, 0.1208]], "relaxed_in": "rev-vdW-DF2", "starting_structure": "a measured one from the Crystallography Open Database", "before_relaxation": {"space_group": "P4/mnc", "cell": {"a": 7.014, "c": 10.402}, "sites": [["Na", "2a", 0, 0, 0], ["Na", "8g", 0.2232, 0.7232, 0.25], ["Al", "2b", 0, 0, 0.5], ["Al", "4c", 0, 0.5, 0], ["F", "4e", 0, 0, 0.3289], ["F", "8h", 0.2523, 0.5642, 0], ["F", "16i", 0.0364, 0.3206, 0.1198]]}}, "values": {"volume_Å3_per_atom": 11.76, "density_g_per_cm3": 2.96, "formation_energy_eV_per_atom": -3.362, "band_gap_eV": 6.66, "least_direct_gap_eV": 6.69, "magnetic_order": "none"}, "measured": ["Measured at an unlisted temperature: a = 7.014 Å and c = 10.402 Å (Jacoboni et al., Journal of Solid State Chemistry, 1981; COD 9012139). The relaxed volume is 1.1% larger. In the measured cell, the relaxed fractional coordinates put every atom within 0.06 Å of its measured place."], "notes_on_the_results": {"notes": ["Relaxed Na₅Al₃F₁₄: space group P4/mnc, 44 atoms in the primitive cell, 11.76 Å³ per atom, 2.96 g/cm³", "Neighbours: Na1 has 8 F at 2.59 Å [distorted NaF₈ cube]. Na2 has 8 F (4 at 2.27 to 2.30 and 4 at 2.63 to 2.83 Å) [2 more F at 3.38 Å]. Al1 and Al2 have 6 F at 1.81 to 1.84 Å [AlF₆ octahedron]. F1 has 1 Al at 1.81 Å and 4 Na at 2.63 Å. F2 has 2 Al at 1.81 and 1.84 Å (148° apart) and 2 Na at 2.83 Å. F3 has 1 Al at 1.81 Å and 3 Na (1 at 2.27, 1 at 2.30 and 1 at 2.59 Å). The shortest Na–Al distance is 3.42 Å, Al–Al 3.52 Å and Na–Na 3.54 Å.", "Formation energy: −3.362 eV per atom, from bcc Na (space group Im-3m), fcc Al (space group Fm-3m) and F₂ molecules.", "Magnetism: no moments survive from a start with parallel spins.", "Band gap (rev-vdW-DF2): 6.66 eV, indirect, from M to Γ. The least direct gap is 6.69 eV, at Γ."]}, "run_times": {"this_calculation": ["The learned potential PET-MAD, first guess at the structure, which DFT may not use (44 atoms): 10 s on 4 vCPUs (Intel Xeon).", "VASP, rev-vdW-DF2 single point, 2 runs (44 atoms): 2.2 min (36 k-points) and 2.6 min (18 k-points, spin-polarised, light settings) on 32 vCPUs (Intel Xeon).", "The learned potential PET-OMat, finite-difference Hessian to precondition DFT's relaxation (44 atoms): 12 s on 4 vCPUs (Intel Xeon).", "VASP, rev-vdW-DF2 relaxation (44 atoms, 18 k-points, 3 steps): 3.9 min on 32 vCPUs (AMD EPYC).", "VASP, rev-vdW-DF2 single point with band energies (44 atoms, 36 k-points, bands at 50 k-points): 6.1 min on 32 vCPUs (AMD EPYC).", "Together these used 7.9 vCPU-hours."]}}